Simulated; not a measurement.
{"formula": "C13H14ClN3O2", "space_group": "P2_1", "property": "band gap", "method": {"name": "HSE06, without phonons or spin–orbit coupling, but for the values that name the coupling", "program": "dft", "known_error": "In our tests on crystals of molecules or rare-gas atoms, HSE06's gap was 2 to 4.6 eV narrower than our G₀W₀'s and 3.8 narrower than one measured band gap, though 0.3 above one edge of absorption."}, "notes": ["HSE06's band edges were sought on its k-mesh, at points where the ground state's bands lie at or near their edges, and where its own levels pointed to a narrower gap. So a place that symmetry doesn't fix is usually taken from those bands, and is only rough.", "Coordinates of k are in the reciprocal axes of the conventional cell."], "values": {"band_gap_eV": 4.43, "gap_type": "indirect", "valence_top_at": "zone-boundary point k = (0.5, 0, 0)", "conduction_bottom_at": "near k = (0.26, 0, 0.12)", "least_direct_gap_eV": 4.46, "least_direct_gap_at": "zone-boundary point k = (0.5, 0, 0)", "band_gap_with_spin_orbit_eV": 4.42}, "structure": {"cell": {"a": 4.733, "b": 13.497, "c": 10.052, "beta": 98.21}, "sites": [["C", "2a", 0.0089, 0, 0.3859], ["C", "2a", 0.0213, 0.7499, 0.8958], ["C", "2a", 0.0359, 0.8531, 0.8322], ["C", "2a", 0.0547, 0.8305, 0.127], ["C", "2a", 0.0929, 0.3401, 0.7471], ["C", "2a", 0.0805, 0.9022, 0.3589], ["C", "2a", 0.0982, 0.2583, 0.9745], ["C", "2a", 0.0908, 0.932, 0.0604], ["C", "2a", 0.1688, 0.0544, 0.4885], ["C", "2a", 0.2136, 0.9232, 0.9289], ["C", "2a", 0.3197, 0.8605, 0.4346], ["C", "2a", 0.4051, 0.0094, 0.5614], ["C", "2a", 0.4849, 0.9132, 0.5355], ["H", "2a", 0.1181, 0.4685, 0.9583], ["H", "2a", 0.1099, 0.1983, 0.17], ["H", "2a", 0.1117, 0.1296, 0.5119], ["H", "2a", 0.1241, 0.8466, 0.7378], ["H", "2a", 0.1806, 0.3827, 0.1921], ["H", "2a", 0.2383, 0.7201, 0.9189], ["H", "2a", 0.242, 0.2073, 0.7574], ["H", "2a", 0.2271, 0.9788, 0.1317], ["H", "2a", 0.2235, 0.9966, 0.8837], ["H", "2a", 0.2686, 0.7985, 0.1565], ["H", "2a", 0.3015, 0.3755, 0.7766], ["H", "2a", 0.3778, 0.785, 0.4141], ["H", "2a", 0.3275, 0.3802, 0.4078], ["H", "2a", 0.4332, 0.8955, 0.949], ["O", "2a", 0.1287, 0.246, 0.6878], ["O", "2a", 0.3076, 0.211, 0.9528], ["N", "2a", 0.2321, 0.5397, 0.6959], ["N", "2a", 0.3182, 0.6225, 0.6722], ["N", "2a", 0.425, 0.6971, 0.6641], ["Cl", "2a", 0.3851, 0.5763, 0.3131]], "relaxed_in": "r²SCAN+rVV10", "starting_structure": "a measured one from the Crystallography Open Database"}, "ground_state": {"method": "r²SCAN+rVV10", "program": "dft", "energy_above_hull_meV_per_atom": 301, "band_gap_eV": 3.55, "magnetic_order": "none"}, "notes_on_the_results": {"notes": ["The gap with spin–orbit coupling is HSE06's, less the 0.01 eV that the coupling takes from the gap in r²SCAN on this structure.", "The remaining notes are on the crystal's structure and ground state.", "Its volume ends 8% smaller than in the measured structure from which it began. The calculation leaves out thermal and zero-point expansion."]}, "run_times": {"this_property": ["HSE06 single point with band energies (66 atoms, 8 k-points, bands at 5 k-points): 41 s on 16 vCPUs (AMD EPYC).", "r²SCAN single point, 2 runs (66 atoms): 10 s (20 k-points) and 30 s (64 k-points) on 16 vCPUs.", "r²SCAN single point with band energies, 3 runs (66 atoms, 20 k-points): from 15 s (bands at 20 k-points) to 26 s (bands at 58 k-points) on 16 vCPUs (AMD EPYC), summing to 59 s.", "r²SCAN+SOC single point with band energies (66 atoms, 20 k-points, with a search for the band edges over many further k-points): 2.4 min on 16 vCPUs (AMD EPYC).", "Together these used 75 vCPU-minutes.", "Of these, the runs added for a study of the band edges with spin–orbit coupling (methods run: r²SCAN, r²SCAN+SOC) used 65 vCPU-minutes.", "A calculation may also rest on runs that weren't added for it."]}}